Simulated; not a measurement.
{"formula": "Cr2FeIr3", "space_group": "Cmmm", "property": "relaxed structure and formation energy", "method": {"name": "r²SCAN", "program": "dft", "known_error": "On magnetic metals in our tests, it missed measured formation enthalpies by 0.08 eV per atom and volumes by 2% on average. Its competing phases and elements may have used any of our builds. Put on one zero, their energies agreed within 0.13 meV per atom in nine of ten, but about one magnetic run in fifty ended in another state."}, "notes": ["A learned potential took the relaxation's first steps, and DFT finished it. No distortion of lower symmetry was looked for, except any that an order of spins or orbitals brings, so the crystal may be unstable against one.", "The values with spin–orbit coupling rest on a further run, with no atom moved and the spins started along c. All the others leave it out.", "The hull is built from a list of measured and predicted phases of these elements, in the same method. Most of those were relaxed by a learned potential and then loosely by DFT, which in a few left the potential's cell as it was.", "In our tests the cohesive energies of 22 transition metals missed by 0.4 eV per atom on average, and a compound carries its elements' errors in proportion.", "The states at the Fermi level are averaged over about 0.1 eV.", "A label such as Ir1 counts that element's sites, in the structure's order.", "The formation energy is relative to antiferromagnetic bcc Cr, ferromagnetic bcc Fe and fcc Ir.", "Our list of phases has no other structure of this formula, so none was compared.", "r²SCAN puts the magnetic metals Cr, Fe and Co too low in energy beside many of their compounds, so one that has been made can seem unstable, most of all where that element is among its competing phases. In our tests, the formation energies of CoSb, Co₂P, Zr₂Co, HfCo₂, FeGe, FeSi and Cr₃Si lay about 0.1 to 0.2 eV per atom above measured ones, but those of Pt's alloys with Cr or Fe (CrPt₃, FePt, FePt₃ and Fe₃Pt) lay about as far below.", "r²SCAN can give a metal moments that are too large, or that the real one lacks, and can choose the wrong order.", "r²SCAN's large moments on Cr made several metals' volumes over 5% too large in our tests."], "values": {"formation_energy_eV_per_atom": -0.253, "energy_above_hull_meV_per_atom": 0, "cohesive_energy_eV_per_atom": 5.76, "band_gap_eV": 0.0, "states_at_fermi_level_per_eV_per_atom": 0.64, "unenhanced_sommerfeld_coefficient_mJ_per_K2_per_mol_of_atoms": 1.5, "density_g_per_cm3": 15.19, "volume_Å3_per_atom": 13.41, "magnetic_order": "antiferromagnetic", "kind_of_order_is_decided_in_this_method": true, "net_moment_μB_per_formula_unit": 0.0, "formation_energy_with_spin_orbit_eV_per_atom": -0.253, "band_gap_with_spin_orbit_eV": 0.0, "states_at_fermi_level_with_spin_orbit_per_eV_per_atom": 0.65, "dimensions_of_bonding": 3, "is_polar": false, "nearest_neighbours_Å": {"Fe–Ir": 2.63, "Cr–Ir": 2.65}, "neighbours": {"Cr": "8 Ir (6 at 2.65 and 2 at 2.66 Å), 2 Cr at 2.70 Å and 2 Fe at 2.71 Å [cuboctahedron]", "Fe": "8 Ir (4 at 2.63 and 4 at 2.65 Å) and 4 Cr at 2.71 Å [cuboctahedron]", "Ir1": "4 Fe at 2.65 Å, 4 Cr at 2.65 Å and 4 Ir at 2.69 Å [cuboctahedron]", "Ir2": "2 Fe at 2.63 Å, 6 Cr (4 at 2.65 and 2 at 2.66 Å) and 4 Ir (2 at 2.69 and 2 at 2.74 Å) [cuboctahedron]"}, "shortest_distances_of_other_pairs_Å": {"Fe–Fe": 3.65}, "lowest_mixture_of_other_formulas": [{"formula": "CrIr", "space_group": "Pmma", "share_of_atoms": 0.667, "formation_energy_eV_per_atom": -0.249, "structure_is_by_analogy": true}, {"formula": "FeIr", "space_group": "Pm-3m", "share_of_atoms": 0.333, "formation_energy_eV_per_atom": -0.2, "structure_is_by_analogy": true}], "energy_above_that_mixture_meV_per_atom": -20}, "structure": {"cell": {"a": 3.833, "b": 11.495, "c": 3.653}, "sites": [["Cr", "4i", 0, 0.3329, 0], ["Fe", "2a", 0, 0, 0], ["Ir", "2c", 0.5, 0, 0.5], ["Ir", "4j", 0, 0.1645, 0.5]], "relaxed_in": "r²SCAN", "before_relaxation": {"source": "a calculated one from the Alexandria database", "space_group": "Cmmm", "cell": {"a": 3.824, "b": 11.526, "c": 3.647}, "sites": [["Cr", "4i", 0, 0.338, 0], ["Fe", "2a", 0, 0, 0], ["Ir", "2c", 0.5, 0, 0.5], ["Ir", "4j", 0, 0.1657, 0.5]]}}, "run_times": {"relaxation_and_ground_state": ["The learned potential PET-OMat, first guess at the structure, which DFT may not use (6 atoms): 7 s on 4 vCPUs (AMD EPYC).", "r²SCAN single point, 13 runs (6 atoms): from 11 s (576 k-points, light settings) to 40 s (1,080 k-points, spin-polarised) on 4 vCPUs (AMD EPYC), summing to 4.3 min.", "r²SCAN single point, 14 runs (12 atoms, spin-polarised): from 9 s (288 k-points, light settings) to 19 s (540 k-points) on 16 vCPUs (AMD EPYC), summing to 2.9 min.", "r²SCAN relaxation, 7 runs (spin-polarised): from 15 s (6 atoms, 480 k-points, 7 steps) to 37 s (12 atoms, 245 k-points, 7 steps) on 16 vCPUs (AMD EPYC), summing to 2.6 min.", "r²SCAN single point with band energies (12 atoms, 540 k-points, bands at 249 k-points, spin-polarised): 28 s on 16 vCPUs (AMD EPYC).", "r²SCAN single point with density of states (12 atoms, 120 k-points, 960-point k-mesh for the density of states, spin-polarised): 14 s on 16 vCPUs (AMD EPYC).", "r²SCAN+SOC single point with density of states (12 atoms, 120 k-points, 960-point k-mesh for the density of states): 51 s on 16 vCPUs (AMD EPYC).", "Together these used 2.2 vCPU-hours."]}}